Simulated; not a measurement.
{"formula": "TmZn", "space_group": "Pm-3m", "property": "relaxed structure and ground state", "method": {"name": "r²SCAN+D4", "program": "our DFT code", "in_general": "The crystal is relaxed with density functional theory in our DFT code, a plane-wave PAW code, using r²SCAN+D4, with spin. That is r²SCAN, a meta-GGA functional, with the D4 correction for dispersion forces. DFT starts from a learned potential's guess (PET-MAD or PET-OMat) where that lies near the starting structure, and from the starting structure too where the guess goes far. A few collinear magnetic orders are tried wherever a moment survives, and the relaxation keeps the starting symmetry unless such an order lowers it. All this is at 0 K, for perfectly ordered crystals, without zero-point energy, spin–orbit coupling or a Hubbard U. D4 adds an attraction between pairs of atoms, whose strength goes by their elements, their numbers of neighbours and their estimated charges, and a term for triples. For many elements the pairs' strength can change abruptly with the number of neighbours, which put steps of up to 40 meV per atom in the energies of their measured crystals as we scaled the cells. Such steps turned up with Be, Na, Mg, K, Ca, Cr, Mn, Fe, Co, Ni, Rb, Sr, Tc, Ru, Pd, In, Sn, Cs, Ba, Eu, Re, Os, Tl and Pb, though seldom with some of them. Smaller ones, of up to about 7 meV per atom, also turned up with some of the other elements, most often Mo and W.", "caveats": ["Holding 4f in the core leaves false steps in formation energy. Beyond La's own error against measurement, our sesquioxides in plain r²SCAN are bound too weakly by 0.4 eV for each Pr, 0.25 for Nd and 0.1 for Sm, and too strongly by up to 0.1 for Tb to Er and 0.2 for Tm.", "The steps are smaller in alloys. The energy above competing phases mostly cancels these steps. A frozen 4f shell overstates the lanthanides' contraction. In our r²SCAN tests against measured cells, insulators' volumes were typically 2% too large with Pr or Nd and 1 to 2% too small with Dy to Tm, against 0.5% too large with Y, La or Lu.", "Our PAW files hold the 4f electrons of Tm in the core, as those of a trivalent ion, so its 4f moments and levels are left out unless a method treats that shell by name."]}, "notes": ["Tm is calculated as trivalent, with its 4f electrons held in the core, so their moment and levels are left out. Its PAW file is pslibrary's, regenerated by Quantum ESPRESSO 7.5's atomic code with an added f projector that was set by agreement with VASP.", "Holding 4f in the core leaves false steps in formation energy. Beyond La's own error against measurement, our sesquioxides in plain r²SCAN are bound too weakly by 0.4 eV for each Pr, 0.25 for Nd and 0.1 for Sm, and too strongly by up to 0.1 for Tb to Er and 0.2 for Tm. Gd's and Lu's, with 4f in the valence, are 0.15 and 0.2 too weak on that scale. The steps are smaller in alloys. The energy above competing phases mostly cancels these steps. A frozen 4f shell overstates the lanthanides' contraction. In our r²SCAN tests against measured cells, insulators' volumes were typically 2% too large with Pr or Nd and 1 to 2% too small with Dy to Tm, against 0.5% too large with Y, La or Lu."], "structure": {"cell": {"a": 3.479}, "sites": [["Tm", "1a", 0, 0, 0], ["Zn", "1b", 0.5, 0.5, 0.5]], "relaxed_in": "r²SCAN+D4", "starting_structure": "a measured one from the Crystallography Open Database", "before_relaxation": {"space_group": "Pm-3m", "cell": {"a": 3.514}, "sites": [["Tm", "1a", 0, 0, 0], ["Zn", "1b", 0.5, 0.5, 0.5]]}}, "values": {"volume_Å3_per_atom": 21.06, "density_g_per_cm3": 9.24, "formation_energy_eV_per_atom": -0.392, "band_gap_eV": 0.0, "magnetic_order_without_4f_moments": "none"}, "measured": ["Measured at an unlisted temperature: a = 3.514 Å (Sov. J. Contemp. Phys. 25, 24, 1990; COD 1539463). The relaxed volume is 3.0% smaller."], "notes_on_the_results": {"notes": ["Relaxed TmZn: space group Pm-3m, 2 atoms in the primitive cell, 21.06 Å³ per atom, 9.24 g/cm³", "Neighbours: Tm has 8 Zn at 3.01 Å and 6 Tm at 3.48 Å. Zn has 8 Tm at 3.01 Å [cube]. The shortest Zn–Zn distance is 3.48 Å.", "Formation energy: −0.392 eV per atom, from hcp Tm (space group P6_3/mmc, with weak ferromagnetic 5d moments in r²SCAN+D4) and hcp Zn (space group P6_3/mmc).", "Magnetism: no moments. No lower state came from starting with parallel or opposed spins. Tm's 4f moment is left out, since its 4f electrons are held in the core.", "Band gap (r²SCAN+D4): none, so it is a metal. The density of states at the Fermi level, averaged over about 0.1 eV, is 0.74 per eV per atom."]}, "run_times": {"this_calculation": ["The learned potential PET-OMat, first guess at the structure, which DFT may not use (2 atoms): 7 s on 4 vCPUs (Intel Xeon).", "Our DFT code, r²SCAN+D4 single point, 13 runs: from 2 s (2 atoms, 1,372 k-points, spin-polarised, light settings) to 23 s (4 atoms, 864 k-points, spin-polarised, light settings) on 4 vCPUs (Intel Xeon), summing to 2.2 min.", "Our DFT code, r²SCAN+D4 relaxation, 2 runs (2 atoms): 20 s (5,324 k-points, 4 steps) and 22 s (2,000 k-points, 6 steps) on 4 vCPUs (Intel Xeon).", "Our DFT code, r²SCAN+D4 single point with band energies (2 atoms, 11×11×11 k-mesh, bands at 190 k-points): 5 s on 4 vCPUs (Intel Xeon).", "Together these used 13 vCPU-minutes."]}}